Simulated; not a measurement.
{"formula": "KTl2PaBr8", "space_group": "P2/m", "property": "band gap", "method": {"name": "HSE06, without phonons or spin–orbit coupling, but for the values that name the coupling", "program": "dft", "known_error": "In our three tests on gaps that end in an empty f level, HSE06 without spin–orbit coupling lay 0 to 1.1 eV above the measured optical gap."}, "notes": ["The change that spin–orbit coupling makes to the gap is from HSE06 made self-consistent with it.", "In our tests on five halides of Tl or Pb, HSE06's gap with the coupling was 0.4 to 1.0 eV narrower than the measured one.", "Coordinates of k are in the reciprocal axes of the conventional cell.", "The remaining notes are on the crystal's structure and ground state.", "Few compounds of Pa have been made, so a missing competing phase is likelier than usual."], "caution": "The crystal's structure or ground state is in some doubt; see the notes after the results.", "values": {"band_gap_eV": 2.08, "gap_type": "direct", "valence_top_at": "zone-boundary point k = (0.5, 0, 0)", "conduction_bottom_at": "zone-boundary point k = (0.5, 0, 0)", "least_direct_gap_eV": 2.08, "band_gap_with_spin_orbit_eV": 1.89, "gap_type_with_spin_orbit": "indirect", "least_direct_gap_with_spin_orbit_eV": 1.92}, "structure": {"cell": {"a": 6.478, "b": 9.254, "c": 7.959, "beta": 87.93}, "sites": [["K", "1a", 0, 0, 0], ["Tl", "2l", 0.5, 0.2384, 0.5], ["Pa", "1b", 0, 0.5, 0], ["Br", "2m", 0.2917, 0, 0.3107], ["Br", "2n", 0.1942, 0.5, 0.2941], ["Br", "4o", 0.2601, 0.2917, 0.8778]], "relaxed_in": "r²SCAN+rVV10", "starting_structure": "a calculated one from the Alexandria database"}, "ground_state": {"method": "r²SCAN+rVV10", "program": "dft", "energy_above_hull_meV_per_atom": 63, "band_gap_eV": 1.08, "band_gap_with_spin_orbit_eV": 0.95, "magnetic_order": "none"}, "notes_on_the_results": {"notes": ["The conduction bands are as low at the zone-boundary point k = (0.5, 0, 0.5), to within 0.01 eV.", "The remaining notes are on the crystal's structure and ground state.", "Started from a learned potential's guess instead, DFT relaxes the crystal into another form, with space group P2/m and 37.90 Å³ per atom, which is 11 meV per atom lower, and which the energy above the hull doesn't count."]}, "run_times": {"this_property": ["HSE06 single point with band energies (12 atoms, 45 k-points, bands at 8 k-points): 3.3 min on 32 vCPUs (Intel Xeon).", "HSE06 single point with band energies (12 atoms, 12 k-points, bands at 3 k-points): 1.8 min on 16 vCPUs (Intel Xeon).", "HSE06+SOC single point with band energies (12 atoms, 12 k-points, bands at 3 k-points): 28 min on 16 vCPUs (Intel Xeon).", "Together these used 9.7 vCPU-hours."]}}